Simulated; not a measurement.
{"formula": "Na3AlF6", "space_group": "P2_1/c", "property": "relaxed structure and ground state", "method": {"name": "r²SCAN+rVV10", "program": "dft", "in_general": "The crystal is relaxed with density functional theory in a plane-wave PAW code, using r²SCAN+rVV10, with spin. That is r²SCAN, a meta-GGA functional, with the nonlocal rVV10 term for dispersion forces. DFT starts from a learned potential's guess (PET-MAD or PET-OMat) where that lies near the starting structure, and from the starting structure too where the guess goes far. A few collinear magnetic orders are tried wherever a moment survives, and the relaxation keeps the starting symmetry unless such an order lowers it. All this is at 0 K, for perfectly ordered crystals, without zero-point energy, spin–orbit coupling or a Hubbard U."}, "structure": {"cell": {"a": 5.321, "b": 5.564, "c": 9.294, "beta": 124.51}, "sites": [["Na", "2a", 0, 0, 0], ["Na", "4e", 0.2285, 0.0599, 0.7469], ["Al", "2d", 0.5, 0, 0.5], ["F", "4e", 0.1745, 0.1746, 0.4507], ["F", "4e", 0.2691, 0.7292, 0.4335], ["F", "4e", 0.3895, 0.0473, 0.2788]], "relaxed_in": "r²SCAN+rVV10", "starting_structure": "a measured one from the Crystallography Open Database", "before_relaxation": {"space_group": "P2_1/c", "cell": {"a": 5.405, "b": 5.593, "c": 9.448, "beta": 124.71}, "sites": [["Na", "2a", 0, 0, 0], ["Na", "4e", 0.2344, 0.052, 0.7482], ["Al", "2d", 0.5, 0, 0.5], ["F", "4e", 0.1785, 0.1765, 0.453], ["F", "4e", 0.2715, 0.7285, 0.4362], ["F", "4e", 0.3848, 0.0436, 0.2818]]}}, "values": {"volume_Å3_per_atom": 11.34, "density_g_per_cm3": 3.08, "formation_energy_eV_per_atom": -3.435, "cohesive_energy_eV_per_atom": 4.68, "band_gap_eV": 8.0, "least_direct_gap_eV": 8.07, "magnetic_order": "none"}, "measured": ["Measured at an unlisted temperature: a = 5.405 Å, b = 5.593 Å, c = 9.448 Å and β = 124.71° (Ross et al., Journal of Solid State Chemistry, 2003; COD 9012281). The relaxed volume is 3.4% smaller. In the measured cell, the relaxed fractional coordinates put every atom within 0.06 Å of its measured place."], "notes_on_the_results": {"notes": ["Relaxed Na₃AlF₆: space group P2_1/c, 20 atoms in the primitive cell, 11.34 Å³ per atom, 3.08 g/cm³", "Neighbours: Na1 has 6 F (2 at 2.20, 2 at 2.23 and 2 at 2.25 Å) [NaF₆ octahedron, angles 85 to 95°]. Na2 has 8 F at 2.26 to 2.80 Å [1 more F at 3.22 Å]. Al has 6 F (2 at 1.80, 2 at 1.81 and 2 at 1.82 Å) [AlF₆ octahedron]. F1 has 1 Al at 1.80 Å and 4 Na at 2.20 to 2.68 Å. F2 has 1 Al at 1.82 Å and 4 Na (3 at 2.25 to 2.48 and 1 at 2.80 Å). F3 has 1 Al at 1.81 Å and 3 Na (1 at 2.23, 1 at 2.26 and 1 at 2.30 Å). The shortest Na–Na distance is 3.09 Å and Na–Al 3.12 Å.", "Formation energy: −3.435 eV per atom, from bcc Na (space group Im-3m), fcc Al (space group Fm-3m) and F₂ molecules.", "Cohesive energy: 4.68 eV per atom, from free atoms. The elements' own are Na 1.13, Al 3.74, F 0.89.", "Magnetism: no moments survive from a start with parallel spins.", "Band gap (r²SCAN+rVV10): 8.00 eV, indirect, from the zone-boundary point k = (0.5, 0, 0) to Γ. The least direct gap is 8.07 eV, at Γ. Here k is in the reciprocal axes of the conventional cell."]}, "run_times": {"this_calculation": ["r²SCAN+rVV10 single point (20 atoms, 36 k-points, spin-polarised): 30 s on 4 vCPUs (AMD EPYC).", "r²SCAN+rVV10 single point (20 atoms, 180 k-points): 5 s on 16 vCPUs (AMD EPYC).", "r²SCAN+rVV10 relaxation (20 atoms, 36 k-points, 5 steps): 15 s on 16 vCPUs (AMD EPYC).", "r²SCAN+rVV10 single point with band energies, 2 runs (20 atoms, 36 k-points): 6 s (bands at 97 k-points) and 6 s (bands at 20 k-points) on 16 vCPUs (AMD EPYC).", "Together these used 11 vCPU-minutes."]}}